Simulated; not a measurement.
{"formula": "Mg2AsPO7", "space_group": "Cm", "property": "Seebeck coefficient against doping and temperature", "of": {"carriers": "holes"}, "method": {"name": "Boltzmann equation at a constant relaxation time, on r²SCAN's bands with spin–orbit coupling", "program": "The DFT code and BoltzTraP2 26.3.1", "known_error": "In our only tests with gaps over 1 eV in r²SCAN, on three oxides and TiCoSb, whose gaps reach 2.2 eV, it fell short of all 14 measured coefficients, typically by a third."}, "notes": ["BoltzTraP2 interpolated the bands from 202 k-points that symmetry leaves distinct, and misses further points near the edges by about 1 meV.", "Each mass is that of one parabolic band with as many holes and the same conductivity or Seebeck coefficient.", "The values without an axis are for grains of all orientations side by side. In so low a symmetry the axes are the conductivity's principal ones, which are found anew at each doping and temperature.", "While one sign of carrier conducts, the coefficient depends on how the relaxation time changes with energy, and not on its length. The second set of values has scattering in proportion to the density of states, which in doped crystals missed measurements by more, nearly always falling short, and sometimes had the wrong sign.", "Doping only moves the Fermi level in the static crystal's bands, which is crude at 10²¹ per cm³. Phonon drag and polarons are left out, and whether the crystal can be so doped or so heated isn't calculated.", "The remaining notes are on the crystal's structure and ground state.", "The gap in r²SCAN is typically 20 to 30% too narrow, by our tests."], "caution": "Some of these results are doubtful; see the notes after them.", "structure": {"cell": {"a": 6.47, "b": 8.403, "c": 4.658, "beta": 103.44}, "sites": [["Mg", "4b", 0, 0.1895, 0], ["As", "2a", 0.2641, 0, 0.6014], ["P", "2a", 0.7204, 0, 0.4131], ["O", "2a", 0.1172, 0, 0.2572], ["O", "2a", 0.5204, 0, 0.5487], ["O", "2a", 0.8999, 0, 0.6963], ["O", "4b", 0.2201, 0.35, 0.2286], ["O", "4b", 0.2612, 0.1672, 0.7937]], "relaxed_in": "r²SCAN", "starting_structure": "a calculated one from the Open Quantum Materials Database"}, "values": {"net_doping_per_cm3": [1e+18, 1e+19, 1e+20, 1e+21], "seebeck_coefficient_microvolt_per_K": {"300 K": [674, 476, 281, 109], "600 K": [758, 560, 362, 171], "900 K": [807, 609, 411, 217]}, "seebeck_coefficient_with_scattering_by_density_of_states_microvolt_per_K": {"300 K": [612, 414, 221, 54], "600 K": [699, 501, 303, 113], "900 K": [752, 554, 356, 162]}, "seebeck_coefficient_by_axis_microvolt_per_K": {"best conducting": {"300 K": [668, 470, 275, 118], "600 K": [766, 568, 370, 180], "900 K": [806, 608, 410, 213]}, "second": {"300 K": [678, 480, 285, 97], "600 K": [741, 543, 345, 150], "900 K": [785, 586, 388, 192]}, "third": {"300 K": [684, 487, 292, 122], "600 K": [797, 599, 402, 217], "900 K": [881, 684, 486, 297]}}, "conductivity_over_relaxation_time_1e18_per_ohm_m_s": {"300 K": [0.0078, 0.078, 0.77, 6.6], "600 K": [0.0053, 0.053, 0.52, 4.5], "900 K": [0.0036, 0.036, 0.35, 3.2]}, "conductivity_over_relaxation_time_by_axis_1e18_per_ohm_m_s": {"best conducting": {"300 K": [0.011, 0.11, 1.1, 9.1], "600 K": [0.0075, 0.075, 0.74, 6.6], "900 K": [0.0052, 0.052, 0.51, 4.7]}, "second": {"300 K": [0.011, 0.11, 1.0, 8.9], "600 K": [0.0068, 0.068, 0.67, 5.5], "900 K": [0.0042, 0.042, 0.42, 3.6]}, "third": {"300 K": [0.0019, 0.019, 0.19, 1.7], "600 K": [0.0015, 0.015, 0.15, 1.4], "900 K": [0.0014, 0.014, 0.14, 1.3]}}, "fermi_level_below_the_valence_band_top_eV": {"300 K": [-0.14, -0.08, -0.02, 0.07], "600 K": [-0.35, -0.23, -0.11, 0.03], "900 K": [-0.58, -0.4, -0.22, -0.03]}, "conductivity_mass_in_electron_masses": {"300 K": [3.6, 3.6, 3.7, 4.3], "600 K": [5.3, 5.3, 5.4, 6.2], "900 K": [7.9, 7.9, 7.9, 8.8]}, "seebeck_mass_in_electron_masses": {"300 K": [4.0, 4.0, 4.1, 4.0], "600 K": [3.9, 3.9, 3.9, 3.7], "900 K": [3.8, 3.8, 3.8, 3.7]}, "highest_power_factor_over_relaxation_time_1e10_W_per_m_K2_s": {"300 K": 8.7, "600 K": 13, "900 K": 15}, "doping_at_that_power_factor_per_cm3": {"300 K": 5e+20, "600 K": 9e+20, "900 K": 1e+21}, "seebeck_coefficient_at_that_power_factor_microvolt_per_K": {"300 K": 158, "600 K": 184, "900 K": 217}, "gap_of_these_bands_eV": 4.99}, "ground_state": {"method": "r²SCAN", "program": "dft", "energy_above_hull_meV_per_atom": 7, "magnetic_order": "none"}, "notes_on_the_results": {"notes": ["The bands have a gap of 4.99 eV, against a gap of 4.99 eV without spin–orbit coupling.", "Within 0.3 eV of their top, the valence bands have maxima at the zone-boundary point k = (0, 0, 0.5) (one valley), at Γ (one valley, 0.20 eV lower) and at a point near k = (0.11, 0, 0.13) (2 valleys, 0.26 eV lower). Here k is in the reciprocal axes of the conventional cell. Valleys with a barrier of under 15 meV between them count as one.", "The highest power factor is sought among the dopings of 10¹⁷ to 10²¹ per cm³ that give the coefficient the carriers' own sign, and leave the Fermi level within 0.5 eV of the gap. At 900 K it is still rising at one of those limits."]}, "run_times": {"this_property": ["r²SCAN+SOC single point with band energies, 3 runs (11 atoms, 80 k-points): from 8 s (bands at 40 k-points) to 19 s (bands at 105 k-points) on 16 vCPUs (AMD EPYC), summing to 38 s.", "BoltzTraP2, band interpolation and Boltzmann transport (11 atoms, 12 bands, 202 irreducible k-points): 8 s on 4 vCPUs (AMD EPYC).", "BoltzTraP2, band interpolation and search for valleys (11 atoms, 12 bands, 202 irreducible k-points): 4 s on 4 vCPUs (AMD EPYC).", "Together these used 11 vCPU-minutes."]}}